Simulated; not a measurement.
{"formula": "ErSi", "space_group": "Cmcm", "property": "relaxed structure and ground state", "method": {"name": "BEEF-vdW", "program": "VASP 6.6.1", "in_general": "The crystal is relaxed with density functional theory in VASP, a plane-wave PAW code, using BEEF-vdW, a nonlocal van der Waals functional that was trained on molecules, solids and surfaces, with spin. DFT starts from a learned potential's guess (PET-MAD or PET-OMat) where that lies near the starting structure, and from the starting structure too where the guess goes far. A few collinear magnetic orders are tried wherever a moment survives, and the relaxation keeps the starting symmetry unless such an order lowers it. All this is at 0 K, for perfectly ordered crystals, without zero-point energy, spin–orbit coupling or a Hubbard U. VASP gives the energies, forces and stresses, and our own optimiser moves the atoms and the cell, with the stress corrected for the finite cutoff.", "caveats": ["Holding 4f in the core can leave false steps in formation energy against La and Lu, which keep it in the valence. We haven't measured them in BEEF-vdW. A frozen 4f shell overstates the lanthanides' contraction. In our r²SCAN tests against measured cells, insulators' volumes were typically 2% too large with Pr or Nd and 1 to 2% too small with Dy to Tm, against 0.5% too large with Y, La or Lu.", "Our PAW files hold the 4f electrons of Er in the core, as those of a trivalent ion, so its 4f moments and levels are left out unless a method treats that shell by name."]}, "notes": ["Er is calculated as trivalent, with its 4f electrons held in the core, so their moment and levels are left out.", "Holding 4f in the core can leave false steps in formation energy against La and Lu, which keep it in the valence. We haven't measured them in BEEF-vdW. A frozen 4f shell overstates the lanthanides' contraction. In our r²SCAN tests against measured cells, insulators' volumes were typically 2% too large with Pr or Nd and 1 to 2% too small with Dy to Tm, against 0.5% too large with Y, La or Lu."], "values": {"volume_Å3_per_atom": 20.85, "density_g_per_cm3": 7.78, "formation_energy_eV_per_atom": -0.802, "band_gap_eV": 0.0, "magnetic_order_without_4f_moments": "none"}, "structure": {"cell": {"a": 4.223, "b": 10.414, "c": 3.792}, "sites": [["Er", "4c", 0, 0.1407, 0.25], ["Si", "4c", 0, 0.4229, 0.25]], "relaxed_in": "BEEF-vdW", "starting_structure": "a measured one from the Crystallography Open Database", "before_relaxation": {"space_group": "Cmcm", "cell": {"a": 4.195, "b": 10.353, "c": 3.779}, "sites": [["Er", "4c", 0, 0.142, 0.25], ["Si", "4c", 0, 0.413, 0.25]]}}, "measured": ["Measured at an unlisted temperature: a = 4.195 Å, b = 10.353 Å and c = 3.779 Å (Thuéry et al., Journal of Magnetism and Magnetic Materials 109, 197, 1992; COD 1528129). The relaxed volume is 1.6% larger. In the measured cell, the relaxed fractional coordinates put every atom within 0.11 Å of its measured place."], "notes_on_the_results": {"notes": ["Relaxed ErSi: space group Cmcm, 4 atoms in the primitive cell, 20.85 Å³ per atom, 7.78 g/cm³", "Neighbours: Er has 7 Si (4 at 2.91, 1 at 2.94 and 2 at 3.10 Å) and 6 Er (2 at 3.49 and 4 at 3.64 Å). Si has 2 Si at 2.49 Å (99° apart) and 7 Er (4 at 2.91, 1 at 2.94 and 2 at 3.10 Å).", "Formation energy: −0.802 eV per atom, from hcp Er (space group P6_3/mmc) and Si (space group Fd-3m).", "Magnetism: no moments. No lower state came from starting with parallel spins. Er's 4f moment is left out, since its 4f electrons are held in the core.", "Band gap (BEEF-vdW): none, so it is a metal. The density of states at the Fermi level, averaged over about 0.1 eV, is 0.50 per eV per atom."]}, "run_times": {"this_calculation": ["VASP, BEEF-vdW single point, 3 runs (4 atoms, light settings): from 19 s (75 k-points, spin-polarised) to 32 s (270 k-points, spin-polarised) on 16 vCPUs (AMD EPYC), summing to 71 s.", "The learned potential PET-OMat, finite-difference Hessian to precondition DFT's relaxation, 2 runs (4 atoms): 10 to 11 s each on 4 vCPUs (AMD EPYC).", "VASP, BEEF-vdW relaxation, 2 runs (4 atoms): 50 s (216 k-points, 4 steps) and 3.7 min (1,408 k-points, 3 steps) on 16 vCPUs (Intel Xeon).", "VASP, BEEF-vdW single point with band energies (4 atoms, 576 k-points, bands at 220 k-points): 57 s on 16 vCPUs (Intel Xeon).", "Together these used 1.8 vCPU-hours."]}}